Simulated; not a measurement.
{"material": "In₀.₁₂₅Al₀.₈₁₂₅Ga₀.₀₆₂₅N/Al₀.₁₂₅Ga₀.₈₇₅N on GaN(0001)", "family": "junctions of wurtzite nitrides and oxides", "design": {"substrate": "GaN", "face": "0001", "first": "In0.125Al0.8125Ga0.0625N", "second": "Al0.125Ga0.875N"}, "junction": "In₀.₁₂₅Al₀.₈₁₂₅Ga₀.₀₆₂₅N/Al₀.₁₂₅Ga₀.₈₇₅N on GaN(0001)", "substrate": "GaN", "face": "0001", "method": "VASP. Each layer is strained to the substrate's lattice and relaxed in r²SCAN+rVV10. Its band edges are HSE06's, plus the shift that spin–orbit coupling gives the valence edge in r²SCAN. A superlattice of the two, relaxed in r²SCAN, lines them up. An alloy's conduction edge is the centre of its lowest unfolded valley.", "check_against_measurements": {"summary": "Against ten measured wurtzite junctions, all with GaN or ZnO as one side, changes in the barrier for holes were worse than predicting none. That comes from ScAlN on GaN, which missed a second-hand value (Jin et al., 2020, as quoted by Lonergan et al., 2026) by 0.79 eV. Our DFT code gives the same barrier within 0.01, and the cause is unchecked. Scandium was left out of these rules after that was seen. The other nine missed by 0.07 on average, where their measured barriers average only 0.11 and none is over 0.25, so they miss the bar too. Of four barriers for electrons, two came out at about half the measured value, and one at over twice it. Larger barriers are unchecked, and the gaps weren't scored.", "properties": {"barrier for electrons": {"bar": "missed, with only four measured junctions against the six needed, which were 0.18 eV off on barriers that average 0.33", "least_change_taken_as_resolved": "0.35 eV"}, "barrier for holes": {"bar": "missed, with an error in a change of 0.25 eV, or 0.09 without one junction with scandium, where predicting no change has 0.17 and the bar is half of that", "least_change_taken_as_resolved": "0.35 eV"}}, "failed": {"barrier for holes, counting one junction with scandium, which was then left out of the family": "an error in a change of 0.25 eV, against a bar of 0.09 and 0.17 for predicting no change"}}, "limits": "The atoms are at rest and the interfaces abrupt. Each layer is taken as coherent and uniform, whether or not it could be grown so. This method's gaps are mostly too small, by up to about 0.3 eV in cubic III–V compounds, 0.5 in cubic II–VI ones and 0.9 in ZnO, so it can close a narrow gap that is really open. On this polar face the layers' polarisation gives them fields. The barriers are the steps at the interfaces, without those. An alloy's small cell can split its top valence bands without any strain, which lifts its valence edge. The small cell also mixes the valleys, so the conduction edge can lie 0.3 eV above the cell's lowest level, and is then uncertain by about 0.1. The line-up is the mean over two cuts of the alloy's cell, of which the first is shown.", "definition": "A barrier is the step in energy that a carrier meets in passing from the first layer into the second, as the mean of the superlattice's two interfaces. For electrons it is the second layer's conduction edge less the first's, and for holes the first layer's valence edge less the second's.", "barriers_eV": {"HSE06": {"electrons": -0.434, "holes": -0.315}, "HSE06 with spin–orbit coupling": {"electrons": -0.434, "holes": -0.316}}, "alignment_as_calculated": "of type I, with both carriers in the second layer, though its smaller barrier is near enough to zero for the method's error to change the type", "fields_along_0001_in_the_superlattices_layers_MV_per_cm": [2.9, -2.3], "first_layer": {"material": "In0.125Al0.8125Ga0.0625N", "cell": "one special quasirandom structure of 32 atoms", "unstrained_a_by_Vegards_law_A": 3.162, "mean_strain_in_plane_percent": 0.63, "strain_along_growth_axis_percent": -0.24, "mean_tensile_stress_in_plane_GPa": 2.8, "mean_bond_lengths_A": {"Al–N": 1.908, "Ga–N": 1.962, "In–N": 2.099}, "band_gap_eV": {"HSE06": 4.216, "HSE06 with spin–orbit coupling": 4.217}, "HSE06_valleys_above_conduction_edge_eV": {"Γ": [0.0], "U": [1.54, 1.54, 1.55], "K": [1.93], "M": [2.3, 2.27, 2.32]}, "r2SCAN_splitting_of_top_two_valence_bands_by_strain_and_the_cells_low_symmetry_eV": 0.149, "structure_before_relaxing": {"cell_A": [[6.364, 0.0, 0.0], [-3.182, 5.511, 0.0], [0.0, 0.0, 10.114]], "symbols": ["Al", "N", "In", "N", "Al", "N", "Al", "N", "In", "N", "Al", "N", "Al", "N", "Al", "N", "Al", "N", "Al", "N", "Ga", "N", "Al", "N", "Al", "N", "Al", "N", "Al", "N", "Al", "N"], "positions_A": [[0.0, 1.837, 1.264], [0.0, 1.837, 3.161], [1.591, 0.919, 3.793], [1.591, 0.919, 0.632], [0.0, 1.837, 6.321], [0.0, 1.837, 8.217], [1.591, 0.919, 8.849], [1.591, 0.919, 5.689], [-1.591, 4.593, 1.264], [-1.591, 4.593, 3.161], [0.0, 3.674, 3.793], [0.0, 3.674, 0.632], [-1.591, 4.593, 6.321], [-1.591, 4.593, 8.217], [0.0, 3.674, 8.849], [0.0, 3.674, 5.689], [3.182, 1.837, 1.264], [3.182, 1.837, 3.161], [4.773, 0.919, 3.793], [4.773, 0.919, 0.632], [3.182, 1.837, 6.321], [3.182, 1.837, 8.217], [4.773, 0.919, 8.849], [4.773, 0.919, 5.689], [1.591, 4.593, 1.264], [1.591, 4.593, 3.161], [3.182, 3.674, 3.793], [3.182, 3.674, 0.632], [1.591, 4.593, 6.321], [1.591, 4.593, 8.217], [3.182, 3.674, 8.849], [3.182, 3.674, 5.689]]}, "structure_after_relaxing": {"cell_A": [[6.364, 0.0, 0.0], [-3.182, 5.511, 0.0], [0.0, 0.0, 10.128]], "symbols": ["Al", "N", "In", "N", "Al", "N", "Al", "N", "In", "N", "Al", "N", "Al", "N", "Al", "N", "Al", "N", "Al", "N", "Ga", "N", "Al", "N", "Al", "N", "Al", "N", "Al", "N", "Al", "N"], "positions_A": [[-0.007, 1.858, 1.191], [-0.124, 1.927, 3.091], [1.59, 0.963, 3.824], [1.588, 1.065, 0.584], [-0.024, 1.835, 6.369], [-0.029, 1.834, 8.257], [1.582, 0.934, 8.806], [1.556, 0.895, 5.946], [-1.587, 4.577, 1.22], [-1.587, 4.454, 3.335], [0.008, 3.66, 3.824], [0.14, 3.612, 0.552], [-1.592, 4.562, 6.361], [-1.594, 4.574, 8.282], [0.024, 3.667, 8.806], [0.01, 3.655, 5.749], [3.188, 1.857, 1.19], [3.308, 1.923, 3.096], [4.778, 0.936, 3.74], [4.775, 0.905, 0.637], [3.213, 1.834, 6.368], [3.202, 1.833, 8.311], [4.775, 0.904, 8.856], [4.814, 0.898, 5.669], [1.589, 4.58, 1.236], [1.589, 4.589, 3.182], [3.176, 3.664, 3.813], [3.043, 3.616, 0.564], [1.592, 4.596, 6.306], [1.59, 4.606, 8.206], [3.154, 3.672, 8.818], [3.173, 3.697, 5.727]]}}, "second_layer": {"material": "Al0.125Ga0.875N", "cell": "one special quasirandom structure of 32 atoms", "unstrained_a_by_Vegards_law_A": 3.172, "mean_strain_in_plane_percent": 0.32, "strain_along_growth_axis_percent": -0.09, "mean_tensile_stress_in_plane_GPa": 1.6, "mean_bond_lengths_A": {"Al–N": 1.899, "Ga–N": 1.949}, "band_gap_eV": {"HSE06": 3.467, "HSE06 with spin–orbit coupling": 3.466}, "HSE06_valleys_above_conduction_edge_eV": {"Γ": [0.0], "U": [2.03, 2.03, 2.03], "K": [2.87], "M": [2.89, 2.9, 2.89]}, "r2SCAN_splitting_of_top_two_valence_bands_by_strain_and_the_cells_low_symmetry_eV": 0.006, "structure_before_relaxing": {"cell_A": [[6.364, 0.0, 0.0], [-3.182, 5.511, 0.0], [0.0, 0.0, 10.291]], "symbols": ["Al", "N", "Ga", "N", "Ga", "N", "Ga", "N", "Ga", "N", "Al", "N", "Ga", "N", "Ga", "N", "Ga", "N", "Ga", "N", "Ga", "N", "Ga", "N", "Ga", "N", "Ga", "N", "Ga", "N", "Ga", "N"], "positions_A": [[0.0, 1.837, 1.286], [0.0, 1.837, 3.216], [1.591, 0.919, 3.859], [1.591, 0.919, 0.643], [0.0, 1.837, 6.432], [0.0, 1.837, 8.361], [1.591, 0.919, 9.004], [1.591, 0.919, 5.788], [-1.591, 4.593, 1.286], [-1.591, 4.593, 3.216], [0.0, 3.674, 3.859], [0.0, 3.674, 0.643], [-1.591, 4.593, 6.432], [-1.591, 4.593, 8.361], [0.0, 3.674, 9.004], [0.0, 3.674, 5.788], [3.182, 1.837, 1.286], [3.182, 1.837, 3.216], [4.773, 0.919, 3.859], [4.773, 0.919, 0.643], [3.182, 1.837, 6.432], [3.182, 1.837, 8.361], [4.773, 0.919, 9.004], [4.773, 0.919, 5.788], [1.591, 4.593, 1.286], [1.591, 4.593, 3.216], [3.182, 3.674, 3.859], [3.182, 3.674, 0.643], [1.591, 4.593, 6.432], [1.591, 4.593, 8.361], [3.182, 3.674, 9.004], [3.182, 3.674, 5.788]]}, "structure_after_relaxing": {"cell_A": [[6.364, 0.0, 0.0], [-3.182, 5.511, 0.0], [0.0, 0.0, 10.3]], "symbols": ["Al", "N", "Ga", "N", "Ga", "N", "Ga", "N", "Ga", "N", "Al", "N", "Ga", "N", "Ga", "N", "Ga", "N", "Ga", "N", "Ga", "N", "Ga", "N", "Ga", "N", "Ga", "N", "Ga", "N", "Ga", "N"], "positions_A": [[0.0, 1.84, 1.289], [-0.0, 1.879, 3.19], [1.584, 0.922, 3.846], [1.553, 0.937, 0.676], [0.0, 1.844, 6.422], [-0.0, 1.839, 8.37], [1.587, 0.919, 9.016], [1.589, 0.919, 5.796], [-1.587, 4.592, 1.289], [-1.556, 4.574, 3.244], [-0.0, 3.668, 3.84], [0.0, 3.633, 0.67], [-1.582, 4.589, 6.421], [-1.586, 4.593, 8.376], [-0.0, 3.671, 9.018], [-0.0, 3.671, 5.739], [3.182, 1.836, 1.28], [3.182, 1.838, 3.225], [4.78, 0.922, 3.846], [4.811, 0.937, 0.676], [3.182, 1.835, 6.431], [3.182, 1.834, 8.385], [4.777, 0.919, 9.016], [4.775, 0.919, 5.796], [1.587, 4.592, 1.289], [1.556, 4.574, 3.244], [3.182, 3.676, 3.855], [3.182, 3.677, 0.654], [1.582, 4.589, 6.421], [1.586, 4.593, 8.376], [3.182, 3.676, 9.005], [3.182, 3.674, 5.805]]}}, "superlattice_before_relaxing": {"cell_A": [[6.364, 0.0, 0.0], [-3.182, 5.511, 0.0], [0.0, 0.0, 30.642]], "symbols": ["Al", "N", "In", "N", "Al", "N", "Al", "N", "In", "N", "Al", "N", "Al", "N", "Al", "N", "Al", "N", "Al", "N", "Ga", "N", "Al", "N", "Al", "N", "Al", "N", "Al", "N", "Al", "N", "Al", "N", "In", "N", "In", "N", "Al", "N", "Al", "N", "Al", "N", "Al", "N", "Al", "N", "Al", "N", "Ga", "N", "Ga", "N", "Ga", "N", "Ga", "N", "Al", "N", "Ga", "N", "Ga", "N", "Ga", "N", "Ga", "N", "Ga", "N", "Ga", "N", "Ga", "N", "Ga", "N", "Ga", "N", "Ga", "N", "Al", "N", "Ga", "N", "Ga", "N", "Al", "N", "Ga", "N", "Ga", "N", "Ga", "N", "Ga", "N"], "positions_A": [[-0.007, 1.858, 1.191], [-0.124, 1.927, 3.091], [1.59, 0.963, 3.824], [1.588, 1.065, 0.584], [-0.024, 1.835, 6.369], [-0.029, 1.834, 8.257], [1.582, 0.934, 8.806], [1.556, 0.895, 5.946], [-1.587, 4.577, 1.22], [-1.587, 4.454, 3.335], [0.008, 3.66, 3.824], [0.14, 3.612, 0.552], [-1.592, 4.562, 6.361], [-1.594, 4.574, 8.282], [0.024, 3.667, 8.806], [0.01, 3.655, 5.749], [3.188, 1.857, 1.19], [3.308, 1.923, 3.096], [4.778, 0.936, 3.74], [4.775, 0.905, 0.637], [3.213, 1.834, 6.368], [3.202, 1.833, 8.311], [4.775, 0.904, 8.856], [4.814, 0.898, 5.669], [1.589, 4.58, 1.236], [1.589, 4.589, 3.182], [3.176, 3.664, 3.813], [3.043, 3.616, 0.564], [1.592, 4.596, 6.306], [1.59, 4.606, 8.206], [3.154, 3.672, 8.818], [3.173, 3.697, 5.727], [-0.007, 1.858, 11.319], [-0.124, 1.927, 13.218], [1.59, 0.963, 13.952], [1.588, 1.065, 10.712], [-1.587, 4.577, 11.348], [-1.587, 4.454, 13.462], [0.008, 3.66, 13.952], [0.14, 3.612, 10.68], [3.188, 1.857, 11.317], [3.308, 1.923, 13.224], [4.778, 0.936, 13.867], [4.775, 0.905, 10.765], [1.589, 4.58, 11.364], [1.589, 4.589, 13.31], [3.176, 3.664, 13.94], [3.043, 3.616, 10.691], [0.0, 1.84, 16.481], [0.0, 1.879, 18.382], [1.584, 0.922, 19.038], [1.553, 0.937, 15.867], [0.0, 1.844, 21.614], [0.0, 1.839, 23.561], [1.587, 0.919, 24.207], [1.589, 0.919, 20.988], [-1.587, 4.592, 16.481], [-1.556, 4.574, 18.436], [0.0, 3.668, 19.032], [0.0, 3.633, 15.862], [-1.582, 4.589, 21.613], [-1.586, 4.593, 23.568], [0.0, 3.671, 24.209], [0.0, 3.671, 20.93], [3.182, 1.836, 16.471], [3.182, 1.838, 18.417], [4.78, 0.922, 19.038], [4.811, 0.937, 15.867], [3.182, 1.835, 21.622], [3.182, 1.834, 23.577], [4.777, 0.919, 24.207], [4.775, 0.919, 20.988], [1.587, 4.592, 16.481], [1.556, 4.574, 18.436], [3.182, 3.676, 19.047], [3.182, 3.677, 15.846], [1.582, 4.589, 21.613], [1.586, 4.593, 23.568], [3.182, 3.676, 24.197], [3.182, 3.674, 20.997], [0.0, 1.84, 26.781], [0.0, 1.879, 28.682], [1.584, 0.922, 29.338], [1.553, 0.937, 26.168], [-1.587, 4.592, 26.781], [-1.556, 4.574, 28.736], [0.0, 3.668, 29.332], [0.0, 3.633, 26.162], [3.182, 1.836, 26.772], [3.182, 1.838, 28.717], [4.78, 0.922, 29.338], [4.811, 0.937, 26.168], [1.587, 4.592, 26.781], [1.556, 4.574, 28.736], [3.182, 3.676, 29.347], [3.182, 3.677, 26.146]]}, "superlattice_after_relaxing": {"cell_A": [[6.364, 0.0, 0.0], [-3.182, 5.511, 0.0], [0.0, 0.0, 30.642]], "symbols": ["Al", "N", "In", "N", "Al", "N", "Al", "N", "In", "N", "Al", "N", "Al", "N", "Al", "N", "Al", "N", "Al", "N", "Ga", "N", "Al", "N", "Al", "N", "Al", "N", "Al", "N", "Al", "N", "Al", "N", "In", "N", "In", "N", "Al", "N", "Al", "N", "Al", "N", "Al", "N", "Al", "N", "Al", "N", "Ga", "N", "Ga", "N", "Ga", "N", "Ga", "N", "Al", "N", "Ga", "N", "Ga", "N", "Ga", "N", "Ga", "N", "Ga", "N", "Ga", "N", "Ga", "N", "Ga", "N", "Ga", "N", "Ga", "N", "Al", "N", "Ga", "N", "Ga", "N", "Al", "N", "Ga", "N", "Ga", "N", "Ga", "N", "Ga", "N"], "positions_A": [[-0.005, 1.87, 1.215], [-0.124, 1.935, 3.104], [1.59, 0.966, 3.834], [1.595, 1.076, 0.639], [-0.022, 1.837, 6.375], [-0.029, 1.836, 8.254], [1.582, 0.936, 8.805], [1.557, 0.897, 5.948], [-1.574, 4.576, 1.231], [-1.584, 4.457, 3.34], [0.009, 3.666, 3.838], [0.144, 3.608, 0.532], [-1.591, 4.564, 6.368], [-1.594, 4.576, 8.279], [0.024, 3.668, 8.807], [0.012, 3.659, 5.753], [3.198, 1.862, 1.226], [3.312, 1.926, 3.117], [4.78, 0.938, 3.756], [4.779, 0.917, 0.667], [3.214, 1.838, 6.372], [3.201, 1.836, 8.307], [4.775, 0.906, 8.855], [4.816, 0.899, 5.675], [1.588, 4.582, 1.24], [1.588, 4.593, 3.184], [3.178, 3.67, 3.822], [3.051, 3.613, 0.601], [1.593, 4.598, 6.314], [1.59, 4.607, 8.205], [3.153, 3.673, 8.82], [3.174, 3.702, 5.728], [-0.008, 1.857, 11.31], [-0.127, 1.92, 13.198], [1.586, 0.963, 13.946], [1.587, 1.065, 10.7], [-1.588, 4.579, 11.341], [-1.59, 4.454, 13.448], [0.007, 3.653, 13.926], [0.14, 3.612, 10.673], [3.186, 1.855, 11.31], [3.306, 1.916, 13.207], [4.776, 0.937, 13.862], [4.773, 0.904, 10.753], [1.588, 4.582, 11.358], [1.587, 4.592, 13.296], [3.173, 3.659, 13.918], [3.042, 3.615, 10.685], [-0.022, 1.836, 16.515], [-0.023, 1.878, 18.41], [1.578, 0.913, 19.015], [1.552, 0.928, 16.059], [0.001, 1.841, 21.605], [0.003, 1.842, 23.557], [1.586, 0.919, 24.199], [1.586, 0.916, 20.978], [-1.59, 4.547, 16.486], [-1.561, 4.552, 18.447], [-0.004, 3.665, 19.04], [0.013, 3.607, 15.83], [-1.585, 4.59, 21.603], [-1.586, 4.596, 23.562], [-0.004, 3.673, 24.202], [0.001, 3.671, 20.938], [3.206, 1.831, 16.507], [3.192, 1.836, 18.445], [4.774, 0.91, 19.058], [4.812, 0.933, 15.798], [3.175, 1.832, 21.618], [3.179, 1.836, 23.576], [4.778, 0.923, 24.191], [4.772, 0.913, 21.005], [1.585, 4.587, 16.462], [1.551, 4.57, 18.43], [3.175, 3.674, 19.055], [3.165, 3.652, 15.816], [1.58, 4.585, 21.62], [1.586, 4.592, 23.575], [3.186, 3.678, 24.189], [3.176, 3.673, 21.005], [-0.001, 1.842, 26.76], [-0.004, 1.879, 28.658], [1.587, 0.954, 29.323], [1.555, 0.939, 26.163], [-1.585, 4.599, 26.787], [-1.553, 4.584, 28.761], [0.028, 3.666, 29.297], [-0.003, 3.638, 26.159], [3.188, 1.837, 26.749], [3.192, 1.838, 28.693], [4.783, 0.923, 29.331], [4.814, 0.945, 26.147], [1.589, 4.603, 26.75], [1.558, 4.592, 28.695], [3.159, 3.675, 29.309], [3.189, 3.683, 26.143]]}, "run_times": ["r²SCAN+rVV10 relaxation of a strained layer in VASP, 2 runs (32 atoms): 971 to 1,412 s each on 16 vCPUs (AMD EPYC).", "r²SCAN and HSE06 levels of a strained layer in VASP, 2 runs (32 atoms): 839 to 2,691 s each on 16 vCPUs (AMD EPYC, Intel Xeon).", "r²SCAN levels of a strained layer, without and with spin–orbit coupling, in VASP, 2 runs (32 atoms): 384 to 847 s each on 16 vCPUs (AMD EPYC, Intel Xeon).", "r²SCAN relaxation of the superlattice in VASP, 3 runs (96 atoms): 2,556 to 4,927 s each on 60 vCPUs (AMD EPYC)."]}